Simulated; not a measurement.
{"material": "amorphous Ti₀.₆Zr₀.₄O₂ on 3C-SiC", "family": "amorphous insulators on silicon, germanium and other cubic channels", "design": {"channel": "3C-SiC", "host": "Ti", "guest": "Zr", "share": 0.4, "nitrogen": 0}, "what": "one cell of amorphous Ti₀.₆Zr₀.₄O₂", "formula": "Ti21Zr14O70", "method": "Quenched from the melt with the learned potential PET-MAD, which also gave the vibrations, and relaxed with its cell in r²SCAN (our DFT code). The gap with vibrations is from one snapshot, so its difference from the gap at rest is noisy. A gap is at Γ. It passes over one filled level for every 20 anions, and up to as many empty ones that are spread over fewer than ten atoms. The optical permittivity is from r²SCAN in VASP.", "check_against_measurements": {"summary": "This method failed its check, against internal photoemission from one group on 12 channels and photoemission from seven groups on silicon. Between channels, a change in the insulator's conduction edge over the channel's valence edge was 0.68 eV off (root mean square), where 0.5 was allowed and predicting no change gives 0.70. A change of insulator was 0.69 eV off for electrons, against 0.64, and 0.87 for holes, against 0.92. Without silica, both were about twice as far off as predicting no change. Against internal photoemission, the conduction edges of insulators other than silica lay 0.5 eV too low on silicon, on average, and 0.5 eV too high on germanium. Barriers for holes were 0.7 eV too high on average, and Al₂O₃'s and HfO₂'s on silicon 0.9 to 2.3 eV too high. Nine of the alloy channels weren't compared, SiGe among them. The channel's gap, which the barrier for electrons subtracts, is unchecked, as are the density, the permittivity and the bonds.", "properties": {}}, "caveats": ["By our own rule, a cell is partly crystallised if its cations' strongest Bragg peak is over half a perfect crystal's. Glassy ones have 0.15 to 0.4 of it, and some lie between.", "The hybrid's gaps of these glasses can miss those of real films by about 2 eV either way. Silica's is 9.9 eV against a measured 8.9 (Afanas'ev and Stesmans, 2000)."], "quench_ps": 14.1, "partly_crystallised": false, "density_g_cm3": 4.092, "optical_permittivity_zz": 4.506, "gap_ev": {"r2scan": 3.479, "hse06": 4.666, "dielectric_dependent_pbe0": 5.163, "dielectric_dependent_pbe0_with_vibrations": 5.195}, "cations": {"Ti": {"anions_around": 5.19, "median_bond_angstrom": 1.901}, "Zr": {"anions_around": 6.786, "median_bond_angstrom": 2.151}}, "largest_force_left_ev_angstrom": 0.033, "structure_from_learned_potential": {"lattice_angstrom": [[11.144, 0.0, 0.0], [0.0, 11.144, 0.0], [0.0, 0.0, 11.144]], "sites_fractional": [["Ti", 0.0836, 0.6174, 0.5777], ["O", 0.7535, 0.423, 0.0959], ["Ti", 0.8148, 0.8196, 0.648], ["Zr", 0.3506, 0.9135, 0.9197], ["Ti", 0.2769, 0.7848, 0.3732], ["O", 0.8324, 0.1468, 0.1673], ["O", 0.342, 0.7467, 0.8724], ["Zr", 0.9143, 0.0845, 0.0056], ["Zr", 0.2233, 0.6128, 0.8687], ["O", 0.9314, 0.284, 0.3862], ["Zr", 0.6776, 0.3246, 0.7047], ["O", 0.5325, 0.5611, 0.9865], ["O", 0.9038, 0.7868, 0.2851], ["O", 0.4917, 0.5362, 0.4907], ["O", 0.7228, 0.1322, 0.3706], ["O", 0.826, 0.9068, 0.4653], ["O", 0.7991, 0.7146, 0.7706], ["Ti", 0.6069, 0.1391, 0.9294], ["O", 0.4751, 0.0446, 0.9284], ["O", 0.5106, 0.0809, 0.2477], ["O", 0.005, 0.0412, 0.375], ["Ti", 0.4911, 0.4223, 0.91], ["O", 0.3355, 0.6552, 0.2844], ["Ti", 0.9146, 0.6413, 0.8576], ["Ti", 0.6758, 0.0967, 0.213], ["O", 0.4262, 0.3247, 0.0162], ["Zr", 0.7193, 0.7829, 0.3431], ["O", 0.0656, 0.7315, 0.8449], ["O", 0.0375, 0.0409, 0.1465], ["O", 0.6659, 0.926, 0.6329], ["O", 0.1877, 0.9124, 0.9956], ["O", 0.967, 0.7638, 0.5755], ["O", 0.8072, 0.38, 0.5798], ["O", 0.7085, 0.7001, 0.508], ["Ti", 0.4312, 0.2172, 0.1571], ["O", 0.9798, 0.5756, 0.7024], ["O", 0.9341, 0.2678, 0.0021], ["Zr", 0.451, 0.6578, 0.1146], ["Ti", 0.6792, 0.4754, 0.2268], ["O", 0.0716, 0.7063, 0.1275], ["O", 0.8064, 0.136, 0.5786], ["O", 0.1977, 0.9341, 0.4644], ["Ti", 0.9365, 0.1221, 0.6913], ["Ti", 0.9596, 0.157, 0.274], ["O", 0.4746, 0.3316, 0.7412], ["Ti", 0.4995, 0.9096, 0.2278], ["O", 0.3086, 0.2107, 0.6612], ["O", 0.0508, 0.4638, 0.5213], ["Ti", 0.8163, 0.3597, 0.9579], ["O", 0.2412, 0.9637, 0.7722], ["O", 0.2051, 0.452, 0.2756], ["O", 0.4158, 0.3154, 0.2806], ["O", 0.9847, 0.5134, 0.2001], ["Zr", 0.2239, 0.0584, 0.5969], ["Zr", 0.2023, 0.0559, 0.2915], ["O", 0.3846, 0.7861, 0.491], ["O", 0.3546, 0.4918, 0.8334], ["O", 0.8646, 0.66, 0.0143], ["O", 0.1043, 0.2273, 0.2527], ["O", 0.2168, 0.1683, 0.4398], ["Zr", 0.0648, 0.9176, 0.8159], ["O", 0.6041, 0.1453, 0.7578], ["O", 0.1425, 0.3844, 0.7596], ["O", 0.8507, 0.2613, 0.7749], ["Zr", 0.9738, 0.3927, 0.6984], ["Ti", 0.7148, 0.0174, 0.5035], ["O", 0.6849, 0.9353, 0.207], ["O", 0.2168, 0.5969, 0.6701], ["O", 0.9571, 0.9014, 0.9835], ["O", 0.6362, 0.5007, 0.7066], ["O", 0.8756, 0.4732, 0.8572], ["Ti", 0.0734, 0.8762, 0.1024], ["O", 0.2892, 0.6036, 0.0594], ["Ti", 0.1395, 0.5471, 0.1304], ["Ti", 0.9094, 0.6489, 0.1703], ["O", 0.352, 0.9225, 0.2966], ["Ti", 0.7814, 0.2806, 0.4522], ["O", 0.0319, 0.228, 0.6187], ["Ti", 0.4788, 0.1752, 0.655], ["O", 0.0577, 0.0003, 0.6394], ["O", 0.6972, 0.3752, 0.3499], ["O", 0.1379, 0.8752, 0.2641], ["Zr", 0.1328, 0.3393, 0.4017], ["O", 0.5558, 0.7531, 0.2569], ["O", 0.6521, 0.3238, 0.8966], ["Zr", 0.3831, 0.4806, 0.353], ["O", 0.881, 0.9362, 0.734], ["O", 0.284, 0.4039, 0.4949], ["O", 0.7556, 0.6192, 0.255], ["O", 0.5873, 0.2418, 0.5536], ["O", 0.5235, 0.739, 0.6657], ["O", 0.0113, 0.0928, 0.8492], ["O", 0.4429, 0.846, 0.0805], ["Ti", 0.5027, 0.8698, 0.5677], ["O", 0.6016, 0.1965, 0.0929], ["O", 0.3009, 0.1219, 0.1539], ["Ti", 0.592, 0.6092, 0.5943], ["O", 0.135, 0.7072, 0.4358], ["O", 0.1029, 0.5169, 0.9784], ["O", 0.5203, 0.5172, 0.2221], ["Zr", 0.2977, 0.3985, 0.6814], ["O", 0.7424, 0.0603, 0.9536], ["O", 0.588, 0.9164, 0.4221], ["Zr", 0.0166, 0.8614, 0.4238], ["O", 0.4222, 0.0145, 0.6071]]}, "structure_after_r2scan": {"lattice_angstrom": [[11.267, 0.162, -0.214], [0.162, 11.146, 0.08], [-0.214, 0.08, 11.001]], "sites_fractional": [["Ti", 0.0775, 0.6147, 0.5765], ["O", 0.7546, 0.4249, 0.0922], ["Ti", 0.8149, 0.8142, 0.6497], ["Zr", 0.3503, 0.9186, 0.9194], ["Ti", 0.2743, 0.7868, 0.3755], ["O", 0.8304, 0.1227, 0.1672], ["O", 0.3467, 0.7503, 0.8732], ["Zr", 0.9086, 0.0758, 0.0005], ["Zr", 0.2287, 0.6198, 0.8678], ["O", 0.9283, 0.2871, 0.377], ["Zr", 0.6743, 0.3174, 0.6977], ["O", 0.5317, 0.5596, 0.9879], ["O", 0.9074, 0.7833, 0.2965], ["O", 0.4981, 0.54, 0.4922], ["O", 0.7128, 0.1366, 0.3694], ["O", 0.8231, 0.9127, 0.4661], ["O", 0.8118, 0.7104, 0.7752], ["Ti", 0.6027, 0.1387, 0.9287], ["O", 0.4706, 0.049, 0.9267], ["O", 0.5099, 0.0757, 0.242], ["O", 0.0045, 0.0495, 0.3703], ["Ti", 0.4938, 0.4223, 0.9075], ["O", 0.336, 0.6597, 0.2875], ["Ti", 0.9295, 0.6304, 0.8661], ["Ti", 0.6752, 0.0891, 0.2129], ["O", 0.4309, 0.3235, 0.0115], ["Zr", 0.7234, 0.7811, 0.3447], ["O", 0.0699, 0.7319, 0.8391], ["O", 0.0452, 0.0444, 0.1393], ["O", 0.6663, 0.9254, 0.635], ["O", 0.1915, 0.9048, 0.997], ["O", 0.9629, 0.7597, 0.5765], ["O", 0.8045, 0.3769, 0.5764], ["O", 0.7133, 0.7027, 0.5167], ["Ti", 0.4319, 0.2181, 0.1566], ["O", 0.9838, 0.5676, 0.704], ["O", 0.9263, 0.2579, 0.0135], ["Zr", 0.4496, 0.6616, 0.1121], ["Ti", 0.6794, 0.4813, 0.2202], ["O", 0.0759, 0.7067, 0.1363], ["O", 0.7967, 0.1407, 0.5781], ["O", 0.2009, 0.944, 0.467], ["Ti", 0.9297, 0.1159, 0.6907], ["Ti", 0.9602, 0.1643, 0.2637], ["O", 0.4731, 0.3346, 0.7371], ["Ti", 0.496, 0.908, 0.2375], ["O", 0.3048, 0.2133, 0.6621], ["O", 0.0496, 0.462, 0.5153], ["Ti", 0.8141, 0.3567, 0.9566], ["O", 0.2343, 0.9705, 0.7725], ["O", 0.2167, 0.453, 0.2645], ["O", 0.426, 0.3157, 0.2811], ["O", 0.9965, 0.5129, 0.2097], ["Zr", 0.2107, 0.0682, 0.5993], ["Zr", 0.2002, 0.0617, 0.2896], ["O", 0.3864, 0.7895, 0.494], ["O", 0.3517, 0.4903, 0.8347], ["O", 0.8741, 0.656, 0.0194], ["O", 0.1007, 0.2357, 0.2426], ["O", 0.2117, 0.1776, 0.4366], ["Zr", 0.0648, 0.9139, 0.8131], ["O", 0.6026, 0.1448, 0.7552], ["O", 0.141, 0.3757, 0.7573], ["O", 0.8492, 0.256, 0.7755], ["Zr", 0.9736, 0.3864, 0.6984], ["Ti", 0.7078, 0.018, 0.5042], ["O", 0.6845, 0.9263, 0.2146], ["O", 0.2135, 0.5931, 0.6705], ["O", 0.9603, 0.896, 0.9839], ["O", 0.641, 0.496, 0.7109], ["O", 0.883, 0.4661, 0.8593], ["Ti", 0.0799, 0.8768, 0.1045], ["O", 0.2882, 0.6039, 0.0591], ["Ti", 0.1421, 0.5502, 0.1268], ["Ti", 0.9158, 0.6497, 0.1805], ["O", 0.347, 0.9242, 0.2942], ["Ti", 0.785, 0.2805, 0.4456], ["O", 0.031, 0.2149, 0.6219], ["Ti", 0.4722, 0.1766, 0.6521], ["O", 0.0501, 0.9893, 0.6283], ["O", 0.6955, 0.3798, 0.3449], ["O", 0.1343, 0.8789, 0.2715], ["Zr", 0.1342, 0.3497, 0.388], ["O", 0.558, 0.7493, 0.2614], ["O", 0.653, 0.3194, 0.8943], ["Zr", 0.3901, 0.4811, 0.3537], ["O", 0.8811, 0.9366, 0.733], ["O", 0.2854, 0.4096, 0.4903], ["O", 0.7615, 0.6191, 0.2541], ["O", 0.5743, 0.2412, 0.549], ["O", 0.5305, 0.7394, 0.6715], ["O", 0.0094, 0.0876, 0.8485], ["O", 0.4411, 0.8489, 0.0834], ["Ti", 0.5019, 0.8731, 0.5722], ["O", 0.6031, 0.1942, 0.0938], ["O", 0.2991, 0.1324, 0.1569], ["Ti", 0.5979, 0.6107, 0.5993], ["O", 0.1375, 0.7157, 0.4462], ["O", 0.0973, 0.5311, 0.9692], ["O", 0.5204, 0.5209, 0.2223], ["Zr", 0.2929, 0.3994, 0.6808], ["O", 0.7367, 0.0542, 0.9513], ["O", 0.5815, 0.9182, 0.4241], ["Zr", 0.02, 0.872, 0.4357], ["O", 0.4183, 0.0159, 0.6111]]}, "run_times": ["r²SCAN and HSE06 on the channel's crystal in our DFT code (8 atoms): 9 s on 16 vCPUs (AMD EPYC).", "melt, quench and vibrations of the glass with PET-MAD, 6 runs (105 atoms): 2,243 to 2,755 s each on 4 vCPUs (AMD EPYC).", "r²SCAN relaxation of the glass in our DFT code, 6 runs (105 atoms): 144 to 437 s each on 16 vCPUs (AMD EPYC, Intel Xeon).", "levels of the glass in our DFT code, once with HSE06 and twice with dielectric-dependent PBE0, 6 runs (105 atoms): 324 to 544 s each on 16 vCPUs (AMD EPYC, Intel Xeon).", "melt and quench of the insulator on the channel with PET-MAD, 10 runs (231 atoms): 785 to 1,268 s each on 16 vCPUs (AMD EPYC, Intel Xeon).", "r²SCAN relaxation of the stack in our DFT code, 10 runs (231 atoms): 111 to 194 s each on 16 vCPUs (AMD EPYC, Intel Xeon)."]}